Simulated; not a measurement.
{"formula": "Hf6C", "space_group": "P-31m", "property": "plasma frequency and Fermi velocity", "method": {"name": "r²SCAN", "program": "The DFT code and BoltzTraP2 26.3.1", "known_error": "In our tests on 28 metals, its plasma frequencies missed the measured ones by 13% in the median and were mostly too high, most of all in the magnets Fe and FeSn, at 1.7 and 2.6 times the measured."}, "notes": ["BoltzTraP2 interpolated the bands from 522 irreducible k-points. The sums over the Fermi surface are at 300 K, without spin–orbit coupling. The plasma frequency is Drude's, unscreened. All electrons are taken to have one mean free path λ, which isn't calculated. Correlations that make electrons heavier are left out."], "values": {"plasma_frequency_eV": 2.3, "rms_fermi_velocity_1e5_m_per_s": 2.78, "resistivity_times_mean_free_path_1e-16_ohm_m2": 27.6, "lowest_plasma_frequency_eV": 2.04, "highest_plasma_frequency_eV": 2.74, "resistivity_times_mean_free_path_along_best_axis_1e-16_ohm_m2": 21.3, "resistivity_times_mean_free_path_along_worst_axis_1e-16_ohm_m2": 32.5}, "structure": {"cell": {"a": 5.597, "c": 5.202}, "sites": [["Hf", "6k", 0.3264, 0, 0.2549], ["C", "1a", 0, 0, 0]], "relaxed_in": "r²SCAN", "starting_structure": "a calculated one, made by putting other elements into a structure from the Materials Project or the Crystallography Open Database and relaxing it with the learned potential PET-OMat"}, "ground_state": {"method": "r²SCAN", "program": "dft", "energy_above_hull_meV_per_atom": 51, "magnetic_order": "none"}, "notes_on_the_results": {"notes": ["The plasma frequency is 2.04 eV in the ab plane and 2.74 along c, with a root mean square of 2.30. On their own k-mesh, these sums have 0.53 states per eV and atom at the Fermi level.", "The resistivity times λ is 32.5 × 10⁻¹⁶ Ω m² in the ab plane and 21.3 along c, with a harmonic mean of 27.6."]}, "run_times": {"this_property": ["r²SCAN single point with band energies (7 atoms, 392 k-points, bands at 88 k-points): 18 s on 4 vCPUs (AMD EPYC).", "r²SCAN single point with band energies, 4 runs (7 atoms, 392 k-points): from 9 s (bands at 205 k-points) to 15 s (bands at 320 k-points) on 16 vCPUs (AMD EPYC), summing to 52 s.", "BoltzTraP2, band interpolation and Boltzmann transport, 3 runs (7 atoms, 6 bands): from 4 s (88 irreducible k-points) to 5 s (522 irreducible k-points) on 4 vCPUs (AMD EPYC), summing to 13 s.", "Together these used 16 vCPU-minutes."]}}